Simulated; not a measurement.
{"formula": "C22H32N2O11", "space_group": "P1", "property": "orbital make-up of the electronic states", "method": {"name": "r²SCAN+rVV10, with Löwdin's projections of the states", "program": "our DFT code", "known_error": "In our tests on 61 crystals, our DFT code and VASP agreed within 0.05 eV on a centre and 1 point on a share nine times in ten, but another choice of orbitals often changes a share by 10 to 60% of itself, and typically moves a centre by 0.1 eV, or by 0.3 for an early metal's d and 0.7 for a metal's p."}, "notes": ["Our DFT code projects the states on free atoms' orbitals, made orthogonal by Löwdin's method, and our own script averages over energy, so counts and shares are approximate.", "A shell's centre is the mean energy of the middle 80% of its filled states, over all its element's atoms, and its marks are the means around their 10% and 90% points. Its count includes its share of the bonds, so a formally empty shell has one too.", "What a shell has below the lowest energy that is counted, as in the 2s bands of N, O and F, is left out, so its count can be short.", "Energies are from the valence-band top, and states are counted down to −12 eV. A shell may have gaps between its marks, so its centre is a mean and needn't be a level. Weight in a distant band can pull a mark far out, and the centre too.", "The shares of the highest filled and the lowest empty state are means over any states that are degenerate with them. Those within 0.3 eV can differ, since a flatter band nearby can outweigh that state.", "The rest of the states lies in shells that aren't named, such as most elements' outer s, or in no orbital, as between the atoms.", "The remaining notes are on the crystal's structure and ground state.", "In a crystal of molecules, the gap in r²SCAN+rVV10 was typically 35 to 45% narrower than by G₀W₀ in our tests."], "values": {"filled_shells": {"C 2p": {"electrons_per_atom": 2.7, "centre_eV": -4.26, "lower_mark_eV": -8.5, "upper_mark_eV": -0.5}, "H 1s": {"electrons_per_atom": 0.6, "centre_eV": -5.36, "lower_mark_eV": -9.3, "upper_mark_eV": -2.3}, "O 2p": {"electrons_per_atom": 4.7, "centre_eV": -3.19, "lower_mark_eV": -7.5, "upper_mark_eV": -0.5}, "N 2p": {"electrons_per_atom": 3.9, "centre_eV": -6.79, "lower_mark_eV": -8.7, "upper_mark_eV": -3.4}}, "shares_within_0.3_eV_of_the_valence_band_top_percent": {"C 2p": 53, "O 2p": 43, "H 1s": 2, "the rest": 2}, "shares_within_0.3_eV_of_the_conduction_band_bottom_percent": {"C 2p": 82, "O 2p": 8, "H 1s": 2, "the rest": 8}, "shares_of_the_highest_filled_state_percent": {"C 2p": 72, "O 2p": 25, "H 1s": 1, "the rest": 2}, "shares_of_the_lowest_empty_state_percent": {"C 2p": 80, "O 2p": 9, "H 1s": 3, "the rest": 8}}, "structure": {"cell": {"a": 6, "b": 7.956, "c": 12.275, "alpha": 82.41, "beta": 84.38, "gamma": 89.57}, "sites": [["C", "1a", 0, 0, 0], ["C", "1a", 0.0037, 0.5692, 0.4971], ["C", "1a", 0.0084, 0.1454, 0.8141], ["C", "1a", 0.0089, 0.6631, 0.6849], ["C", "1a", 0.1095, 0.9548, 0.1061], ["C", "1a", 0.1093, 0.1054, 0.9116], ["C", "1a", 0.1114, 0.5761, 0.6024], ["C", "1a", 0.1133, 0.6746, 0.7799], ["C", "1a", 0.1466, 0.7647, 0.1236], ["C", "1a", 0.3195, 0.5001, 0.6157], ["C", "1a", 0.3194, 0.5977, 0.7932], ["C", "1a", 0.3521, 0.0185, 0.5732], ["C", "1a", 0.4229, 0.5103, 0.7112], ["C", "1a", 0.4386, 0.0552, 0.4517], ["C", "1a", 0.4739, 0.3288, 0.1397], ["C", "1a", 0.6601, 0.9645, 0.4279], ["C", "1a", 0.6942, 0.4278, 0.1168], ["C", "1a", 0.6885, 0.9732, 0.8927], ["C", "1a", 0.7855, 0.4353, -0.0037], ["C", "1a", 0.7883, 0.935, 0.9905], ["C", "1a", 0.7989, 0.0785, 0.8045], ["C", "1a", 0.9773, 0.3869, 0.4742], ["H", "1a", 0.0351, 0.7453, 0.8429], ["H", "1a", 0.0725, 0.6555, 0.3397], ["H", "1a", 0.0913, 0.2313, 0.7466], ["H", "1a", 0.1135, 0.0426, 0.4055], ["H", "1a", 0.185, 0.0707, 0.5879], ["H", "1a", 0.2709, 0.1599, 0.9201], ["H", "1a", 0.2718, 0.0191, 0.0986], ["H", "1a", 0.2611, 0.8718, 0.3888], ["H", "1a", 0.3099, 0.573, 0.072], ["H", "1a", 0.3151, 0.0532, 0.3005], ["H", "1a", 0.3435, 0.8823, 0.6006], ["H", "1a", 0.4029, 0.4346, 0.5511], ["H", "1a", 0.3988, 0.6071, 0.8677], ["H", "1a", 0.4143, 0.4988, 0.36], ["H", "1a", 0.4659, 0.1913, 0.4278], ["H", "1a", 0.463, 0.0759, 0.6231], ["H", "1a", 0.5841, 0.4503, 0.7209], ["H", "1a", 0.5251, 0.9206, 0.8858], ["H", "1a", 0.604, 0.6274, 0.3539], ["H", "1a", 0.6675, 0.555, 0.1391], ["H", "1a", 0.6836, 0.5207, 0.9451], ["H", "1a", 0.7003, 0.855, 0.0597], ["H", "1a", 0.7217, 0.1101, 0.7284], ["H", "1a", 0.7839, 0.3107, 0.9688], ["H", "1a", 0.8046, 0.3727, 0.2693], ["H", "1a", 0.8199, 0.1772, 0.5195], ["H", "1a", 0.8523, 0.2138, 0.1927], ["H", "1a", 0.8364, 0.6255, 0.5043], ["H", "1a", 0.8499, 0.7256, 0.6732], ["H", "1a", 0.8872, 0.9107, 0.2379], ["H", "1a", 0.9571, 0.4833, 0.9835], ["H", "1a", 1.0159, 0.3849, 0.1688], ["O", "1a", 0.0319, 0.6736, 0.1965], ["O", "1a", 0.0839, 0.334, 0.3958], ["O", "1a", 0.142, 0.6584, 0.4082], ["O", "1a", 0.2997, 0.7101, 0.0547], ["O", "1a", 0.3051, 0.4005, 0.0978], ["O", "1a", 0.4744, 0.1851, 0.1924], ["O", "1a", 0.5762, 0.5085, 0.3482], ["O", "1a", 0.6685, 0.8514, 0.3662], ["O", "1a", 0.8222, 0.0121, 0.4757], ["O", "1a", 0.8336, 0.296, 0.5452], ["O", "1a", 0.9814, 0.0043, 0.1996], ["N", "1a", 0.2721, 0.0021, 0.3816], ["N", "1a", 0.8532, 0.3441, 0.1915]], "relaxed_in": "r²SCAN+rVV10", "starting_structure": "a measured one from the Crystallography Open Database"}, "ground_state": {"method": "r²SCAN+rVV10", "program": "our DFT code", "energy_above_hull_meV_per_atom": 135, "magnetic_order": "none"}, "notes_on_the_results": {"notes": ["The remaining notes are on the crystal's structure and ground state.", "Its volume ends 6% smaller than in the measured structure from which it began. The calculation leaves out thermal and zero-point expansion."]}, "run_times": {"this_property": ["Our DFT code, r²SCAN+rVV10 single point with density of states (67 atoms, 60 k-points, 350-point k-mesh for the density of states): 4.6 min on 16 vCPUs (AMD EPYC)."]}}